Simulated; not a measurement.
{"formula": "Cs2Ni3S4", "space_group": "P6_3/mmc", "property": "point defect", "of": {"defect": "interstitial Li"}, "method": {"name": "HSE06 supercell at one k-point, with the atoms held where r²SCAN+rVV10 left them after a search in PBEsol, and corrected for its size", "program": "VASP 6.6.1, with our DFT code for the band gap and the permittivities, our DFT code for the step to the valence-band top, and pydefect 0.10.1 for the correction", "known_error": "This sort of defect wasn't checked systematically, but donors' levels deeper than 0.1 eV were 0.3 eV from measured ones on average, and anion vacancies' 0.5 eV. Any check of this hybrid's levels against measurement, here or in the notes, used r²SCAN's step from the supercell's highest filled level to the valence-band top. None was repeated with the hybrid's own step, which is used here. That step is calculated in our DFT code, and is taken to be the same in VASP."}, "notes": ["Charges from +1 to −1 were calculated, in a supercell of 54 atoms whose images lie 10.1 Å apart. There, at one mean-value k-point, away from Γ, VASP relaxed seven defect structures with PBEsol, and then, with r²SCAN+rVV10, the best at each charge that the defect held. A relaxation stops, often at its first step in the second functional, once it is predicted to gain under 4 meV more in the first or 8 meV in the second, and that gain is counted. One that runs out of steps may have up to 50 meV left. The size correction (after Kumagai and Oba) uses a static permittivity of 6.4 to 8.9 by axis.", "Only its likeliest places were calculated, so a lower one may have been missed. Only the nearest neighbours are listed, so longer bonds may be left out.", "The remaining notes are on the crystal's structure and ground state.", "The gap in r²SCAN+rVV10 is typically 20 to 30% too narrow, by our tests."], "caution": "Some of these results are doubtful; see the notes after them.", "structure": {"cell": {"a": 5.81, "c": 14.951}, "sites": [["Cs", "4f", "1/3", "2/3", 0.0877], ["Ni", "6h", 0.8337, 0.6674, 0.25], ["S", "4e", 0, 0, 0.1548], ["S", "4f", "1/3", "2/3", 0.6548]], "relaxed_in": "r²SCAN+rVV10", "starting_structure": "a calculated one from the Materials Project"}, "values": {"host_band_gap_eV": 2.38, "stable_charges": [1, 0], "further_charges_may_be_stable": true, "transition_levels": [{"charges": "+1/0", "above_valence_band_eV": 1.68, "below_conduction_band_eV": 0.7}]}, "ground_state": {"method": "r²SCAN+rVV10", "program": "our DFT code", "energy_above_hull_meV_per_atom": 0, "magnetic_order": "none"}, "notes_on_the_results": {"notes": ["VASP then ran HSE06 on three of the defect's structures and on the perfect cell, with the atoms held. Those are the states that were stable in r²SCAN or might become so, and the hybrid hasn't tested any other charge. The valence-band top is the perfect cell's highest level, moved by HSE06's own step from its k-point to the true top, and the gap of 2.4 eV is HSE06's by our DFT code. The step from the perfect cell's highest filled level to the valence-band top is 0.19 eV, by two HSE06 runs in our DFT code on r²SCAN+rVV10's structures: the perfect supercell at its one k-point, and the crystal's own cell on a k-mesh. Having only one k-point shifts that level, usually downwards through the exact exchange, and counting the step from it cancels that error.", "As the Fermi level rises through the gap, the defect's charge goes from +1 to 0. (+1/0) lies 1.68 eV above the valence-band top and 0.70 eV below the conduction-band bottom. No negative state was found to be stable in the gap (but no starting structure put a second electron into the first one's distortion).", "Counting from the valence-band top, the study from r²SCAN+rVV10's energies, in the same gap, has (+1/0) at 2.01 eV. That study's energy at a charge of 0 isn't plain r²SCAN's, whose self-interaction tends to spread a carrier. The trapped electron's energy is taken from its orbital, as calculated in the same structure without that carrier. Not all of that study's levels are settled.", "At a charge of +1, it has 2 S at 2.28 Å. At a charge of 0, with one unpaired electron and 81% of the atoms' spin on one Ni, it has 2 S at 2.25 to 2.31 Å.", "With self-interaction taken out, the study in r²SCAN traps an electron 0.37 eV from the conduction-band bottom, at a charge of 0. Methods can differ by half an eV or more on such a carrier, even on one structure.", "Another form of this crystal is 3 meV per atom lower, so this one may be unstable to a distortion that this supercell can't hold."]}, "run_times": {"this_property": ["Our DFT code, r²SCAN single point, 2 runs (18 atoms): 14 s (32 k-points) and 19 s (147 k-points) on 4 vCPUs (AMD EPYC).", "Our DFT code, r²SCAN single point with band energies, 3 runs (18 atoms, 32 k-points): from 10 s (bands at 33 k-points) to 11 s (bands at 42 k-points) on 16 vCPUs (AMD EPYC), summing to 31 s.", "Our DFT code, HSE06 single point with band energies (18 atoms, 50 k-points, bands at 3 k-points): 3.4 min on 16 vCPUs (AMD EPYC).", "Our DFT code, r²SCAN single point with band energies (18 atoms, 50 k-points, bands at 4 k-points): 12 s on 4 vCPUs (AMD EPYC).", "Our DFT code, r²SCAN DFPT Γ-point phonons, permittivity and Born charges with their ground state (18 atoms, 81 k-points, further k-points of its own for the field's response): 85 s on 16 vCPUs (AMD EPYC).", "pydefect, finite-size charge corrections, 13 runs: 2 to 3 s each on 4 vCPUs, summing to 29 s.", "Our DFT code, HSE06 single point of the perfect supercell for the step to the valence-band top (54 atoms, 1 k-point): 40 s on 16 vCPUs (Intel Xeon).", "Our DFT code, HSE06 single point with band edges for the step to the valence-band top (18 atoms, 50 k-points): 20 s on 16 vCPUs (Intel Xeon).", "Its runs, timed or not, include those on the perfect crystal, and the semilocal search for the defect's structures."]}}